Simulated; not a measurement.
{"formula": "AgAuZn2", "space_group": "Fm-3m", "property": "Mössbauer parameters", "of": {"nucleus": "197Au"}, "method": {"name": "r²SCAN", "program": "dft", "known_error": "In our tests on ten salts, and no alloy, its splittings missed the measured ones by 0.4 mm/s on average, and by as much where they were small."}, "notes": ["The parameters are for atoms at rest. They are calculated with harder PAW data than usual. Velocities are for the γ ray of 77.3 keV.", "The line was fitted to shifts from −1.47 to +2.45 mm/s, so one outside that range may be further off.", "The values leave out spin–orbit coupling."], "caution": "The crystal's structure or ground state is in some doubt; see the notes after the results.", "values": {"sites": {"Au": {"isomer_shift_mm_per_s": null, "quadrupole_splitting_mm_per_s": 0}}}, "structure": {"cell": {"a": 6.283}, "sites": [["Ag", "4a", 0, 0, 0], ["Au", "4b", 0.5, 0.5, 0.5], ["Zn", "8c", 0.25, 0.25, 0.25]], "relaxed_in": "r²SCAN", "starting_structure": "a calculated one from the Open Quantum Materials Database"}, "ground_state": {"method": "r²SCAN", "program": "dft", "energy_above_hull_meV_per_atom": 0, "magnetic_order": "none"}, "notes_on_the_results": {"notes": ["At Au the isomer shift comes out as +2.74 mm/s.", "By Löwdin's projections, Au's d orbitals hold 9.78 electrons. These counts move charge from anions to cations, so they compare only between sites with like neighbours, and to about 0.03 electron.", "The isomer shift is against a source in Pt, from the density at the nucleus by a straight line that is fitted to the measured shifts of 12 sites. It misses those by nearly a fifth of their range, so the shift isn't given as a value.", "The remaining notes are on the crystal's structure and ground state.", "The crystal's relaxation began in space group Pmmn with 8 atoms in the primitive cell, and ended within 0.03 Å of the higher symmetry of space group Fm-3m.", "Learned potentials relaxed some other structures of this formula and put them higher, and DFT didn't calculate them, so one may still be lower."]}, "run_times": {"this_property": ["r²SCAN single point with electric field gradients, 2 runs (4 atoms, 800 eV cutoff): 19 s (19×19×19 k-mesh) and 40 s (25×25×25 k-mesh) on 4 vCPUs (AMD EPYC).", "r²SCAN single point (4 atoms, 15×15×15 k-mesh): 12 s on 4 vCPUs (AMD EPYC).", "Together these used 4.7 vCPU-minutes."]}}